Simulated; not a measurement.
{"formula": "Sc2AgAu", "space_group": "Fm-3m", "property": "Bader charges", "method": {"name": "r²SCAN, with Bader's analysis of the density", "program": "our DFT code", "known_error": "In our tests on over 100 crystals, our DFT code's and VASP's mean charges of an element differed by 0.01 e in the median, and by about 0.3 e at most, in perchlorates, where our DFT code's match a calculation with all the electrons."}, "notes": ["A Bader charge is not an oxidation state: in a salt it's usually smaller, and in an alloy it also counts how the atoms share the space.", "Our own script averages the atoms' charges, and gives any maximum of the density on a bond between two like atoms of a non-metal or metalloid to those atoms.", "Electrons between the atoms, as in an electride, count as an atom's unless the density has a maximum there.", "The values leave out spin–orbit coupling."], "structure": {"cell": {"a": 6.789}, "sites": [["Sc", "8c", 0.25, 0.25, 0.25], ["Ag", "4a", 0, 0, 0], ["Au", "4b", 0.5, 0.5, 0.5]], "relaxed_in": "r²SCAN", "starting_structure": "a calculated one from the Open Quantum Materials Database"}, "values": {"mean_charges_e": {"Sc": 1.61, "Ag": -1.23, "Au": -1.99}, "mean_basin_volumes_Å3": {"Sc": 11.5, "Ag": 25.1, "Au": 30.2}}, "ground_state": {"method": "r²SCAN", "program": "our DFT code", "energy_above_hull_meV_per_atom": 14, "magnetic_order": "none"}, "notes_on_the_results": {"notes": ["The remaining notes are on the crystal's structure and ground state.", "The crystal's relaxation began in space group Pmmn with 8 atoms in the primitive cell, and ended within 0.03 Å of the higher symmetry of space group Fm-3m."]}, "run_times": {"this_property": ["Our DFT code, r²SCAN single point with Bader charges (4 atoms, 14×14×14 k-mesh): 12 s on 4 vCPUs (Intel Xeon)."]}}